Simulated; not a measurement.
{"formula": "AcCl3", "space_group": "P6_3/m", "property": "surface energy and band edges", "of": {"face": "(1 1 -2 0)", "termination": "Cl, with Cl at 0.81 Å beneath it as cut"}, "method": {"name": "r²SCAN+rVV10 on a slab, with HSE06 for the band edges that are marked so", "program": "dft", "known_error": "In our tests on ten faces, ionisation energies were on average 0.4 eV off in HSE06 and 0.8 in r²SCAN, and up to 1.1 and 1.7 too low (MgO), and seven faces' affinities 0.3 and 0.4 eV off on average, and up to 0.9 and 1.2; the surface energy is untested."}, "notes": ["The band edges are the crystal's own, and leave out the face's states in the gap.", "The cut isn't flat, but goes round some atoms.", "The cut breaks 6.7 Ac–Cl (3.02 Å) bonds per nm², for the two new faces together.", "The slab is bare and stoichiometric. A learned potential (PET-OMat) chose its cut and starting positions, from which r²SCAN+rVV10 relaxed it, with its middle held. A reconstruction may have been missed.", "The values leave out spin–orbit coupling.", "The remaining notes are on the crystal's structure and ground state.", "The gap of a halide in r²SCAN+rVV10 is typically 25 to 35% too narrow, by our tests."], "caution": "The crystal's structure or ground state is in some doubt; see the notes after the results.", "values": {"surface_energy_J_per_m2": 0.35, "ionisation_energy_eV": 8.15, "electron_affinity_eV": 2.6, "ionisation_energy_hse06_eV": 8.71, "electron_affinity_hse06_eV": 2.34, "gap_at_face_eV": 5.31, "filled_surface_states_above_valence_top_eV": 0.25, "tensile_surface_stress_averaged_over_directions_N_per_m": 0.7, "outer_atoms_move_out_from_slab_middle_A": {"Cl": -0.08}}, "structure": {"cell": {"a": 7.615, "c": 4.553}, "sites": [["Ac", "2c", "1/3", "2/3", 0.25], ["Cl", "6h", 0.3861, 0.0867, 0.25]], "relaxed_in": "r²SCAN+rVV10", "starting_structure": "a measured one from the Crystallography Open Database", "slab": {"atoms": 40, "thickness_A": 19.0, "surface_cell": {"a": 4.55, "b": 13.19, "gamma": 90.0}}}, "ground_state": {"method": "r²SCAN+rVV10", "program": "dft", "energy_above_hull_meV_per_atom": 0, "magnetic_order": "none"}, "notes_on_the_results": {"notes": ["The remaining notes are on the crystal's structure and ground state.", "Learned potentials relaxed some other structures of this formula and put them higher, and DFT didn't calculate them, so one may still be lower."]}, "run_times": {"this_property": ["The learned potential PET-OMat, first guess at the structure, which DFT may not use (8 atoms): 6 s on 4 vCPUs (Intel Xeon).", "The learned potential PET-OMat, screening and relaxations of candidate slabs, 3 runs (at most 128 atoms): from 48 s (1 face) to 2.6 min (14 faces) on 16 vCPUs, summing to 4.5 min.", "r²SCAN+rVV10 relaxation in a fixed cell, 6 runs (cell with vacuum): from 56 s (24 atoms, 12 k-points, 2 steps) to 8.6 min (64 atoms, 4 k-points, 4 steps) on 16 vCPUs (AMD EPYC), summing to 22 min.", "r²SCAN+rVV10 single point, 5 runs: from 21 s (8 atoms, 60 k-points) to 58 s (16 atoms, 15 k-points, cell with vacuum) on 4 vCPUs (AMD EPYC), summing to 2.9 min.", "r²SCAN+rVV10 single point, 7 runs (cell with vacuum): from 27 s (24 atoms, 15 k-points) to 2.7 min (64 atoms, 5 k-points) on 16 vCPUs (AMD EPYC), summing to 8.8 min.", "r²SCAN+rVV10 single point with band energies, 3 runs (cell with vacuum): from 56 s (24 atoms, 15 k-points, bands at 22 k-points) to 6.5 min (64 atoms, 5 k-points, bands at 13 k-points) on 16 vCPUs (AMD EPYC), summing to 9.7 min.", "r²SCAN+rVV10 single point with band energies, 2 runs (8 atoms, bands at 1 k-point): 15 s (45 k-points) and 17 s (36 k-points) on 4 vCPUs (AMD EPYC).", "HSE06 single point with band energies (8 atoms, 36 k-points, bands at 1 k-point): 32 s on 16 vCPUs (AMD EPYC).", "HSE06 single point, 2 runs (cell with vacuum): 3.3 min (16 atoms, 6 k-points) and 4.0 min (24 atoms, 3 k-points) on 16 vCPUs (AMD EPYC).", "HSE06 single point (40 atoms, 3 k-points, cell with vacuum): 17 min on 32 vCPUs (AMD EPYC).", "Together these used 23 vCPU-hours.", "These runs were for 3 cuts of its faces together."]}}